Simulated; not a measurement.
{"material": "Bi(0001) on Sn-ended CaSnO₃(010) (orthorhombic perovskite structure)", "family": "metal films on oxides and halides", "design": {"metal": "Bi(0001)", "substrate": "CaSnO3(010):Sn"}, "interface": "Bi(0001) on Sn-ended CaSnO₃(010) (orthorhombic perovskite structure)", "metal_structure": "α-arsenic", "model": "A clean film on a clean face, at 0 K. It is strained to a common cell with at least six of its atoms to a layer, and never to a smaller one or a multiple of that, even where the two lattices match, so it usually meets the face at many different sites. The work of adhesion is the work to part them, or twice the metal's surface energy if that is less. The contact angle follows from it by the Young–Dupré equation.", "method": "r²SCAN+rVV10 with PAW at 450 eV, in the DFT code. The learned potential PET-MAD searched for the face's reconstruction and the film's placing, and DFT relaxed the lowest that it found, with the ceramic's lower half held and the film's outer layers rigid. There is no dipole correction. Each material's crystal and surface energy, and an insulator's band edges, were calculated once beforehand, and aren't among this design's timed runs.", "check_against_measurements": {"summary": "The work of adhesion was compared with published wetting, mostly read at second hand (Harding 1970, Ogino 1973, Li 1992, Gladkikh 2015, and others). Nearly all is of liquid drops, whose works were divided by 0.78, the median ratio of the liquids' measured tensions to the calculated surface energies. On 46 pairs, changes were 0.73 J/m² off, against 0.84 for predicting none, but changes of substrate alone were no better than predicting none, and Fe, Co and Ni on silica came out about 1 J/m² too low. So the least change is supported only for a change of metal. A single contact angle, fitted to all pairs, does better, at 0.60. Pairs that reacted in the laboratory were left out, though some are allowed here, such as Ti on MgO. The angle was not scored, and the height and the barrier are unchecked. Three pairs that were found later, on Y₂O₃ and BaTiO₃, were missed by 0.4 to 0.6 J/m², and leave those figures nearly as they are. Only 16 of the listed crystals were compared, so the rest are unchecked, as are films of Sb, Bi and compounds.", "properties": {"work of adhesion": {"bar": "missed, with an error in a change of 0.73 J/m² where at most 0.45 was allowed, and 73% of signs right where 80% were needed", "least_change_taken_as_resolved": "0.8 J/m²"}}, "failed": {"a work of adhesion's change between two substrates": "an error in a change of 0.68 J/m², against a bar of 0.45 and 0.60 for predicting no change"}}, "warnings": ["This face's ending names its highest atoms, or an ionic crystal's highest cation, which needn't make up its whole outer plane.", "There is no spin–orbit coupling, which weakens the bonds of metallic bismuth, and lowers the conduction edge of a compound of lead or bismuth."], "work_of_adhesion_J_per_m2": 0.59, "work_to_part_J_per_m2": 0.59, "work_to_part_before_sides_relax_J_per_m2": 0.7, "work_to_part_by_PET_MAD_J_per_m2": 0.3, "given_back_as_sides_relax_J_per_m2": {"film": 0.03, "ceramic": 0.08}, "contact_angle_degrees": 28, "metal_surface_energy_J_per_m2": 0.31, "ceramic_surface_energy_mean_of_both_faces_J_per_m2": 1.57, "first_layer_above_highest_ceramic_atom_angstrom": 2.3, "first_layer_to_nearest_ceramic_atom": {"Bi–Ca": {"least_angstrom": 4.73, "mean_angstrom": 5.11, "film_atoms": 7, "film_atoms_near_the_least": 3, "near_means_within_angstrom": 0.35}, "Bi–O": {"least_angstrom": 2.47, "mean_angstrom": 3.12, "film_atoms": 7, "film_atoms_near_the_least": 1, "near_means_within_angstrom": 0.35}, "Bi–Sn": {"least_angstrom": 3.09, "mean_angstrom": 3.23, "film_atoms": 7, "film_atoms_near_the_least": 7, "near_means_within_angstrom": 0.35}}, "in_the_top_angstrom_of_a_cell_of_the_bare_face": "4 O and 2 Sn", "area_angstrom2": 124.7, "film_principal_strains": [0.0615, -0.0518], "angle_as_laid_between_film_shortest_in_plane_bond_and_face_shortest_repeat_degrees": 9.8, "k_mesh": [3, 3, 1], "electron_barrier_with_HSE06_edges_eV": 1.53, "ceramic_HSE06_gap_on_its_mesh_eV": 4.28, "barrier_range_over_the_middle_atoms_eV": 0.12, "barrier_definition": "The bulk's HSE06 conduction edge, lined up on the electrostatic potential at the slab's middle atoms, less the slab's r²SCAN+rVV10 Fermi level. The range is the span of those atoms' line-ups. That span is between single sites of a thin, relaxed slab, and isn't the mean's error. In 173 test designs the innermost atoms alone moved the mean by at most about 0.25 eV.", "bulk_HSE06_and_r2SCAN_edges_seconds_on_16_CPUs": 194, "crystals": ["CaSnO₃ is indexed in Pnma, with a = 5.670 Å, b = 7.870 Å, c = 5.498 Å, as DFT relaxed it. It started from the Crystallography Open Database's entry 9015404, which PET-MAD relaxed first.", "Bi is indexed in R-3m, with a = 4.521 Å, c = 12.034 Å, as DFT relaxed it. It started from the Crystallography Open Database's entry 9009658, which PET-MAD relaxed first."], "structure_relaxed_by_PET_MAD": {"cell_angstrom": [[0.0, 11.341, 0.0], [-10.995, -5.67, 0.0], [0.0, 0.0, 37.588]], "elements": ["Ca", "Ca", "Ca", "Ca", "Ca", "Ca", "Ca", "Ca", "O", "O", "O", "O", "O", "O", "O", "O", "O", "O", "O", "O", "O", "O", "O", "O", "Sn", "Sn", "Sn", "Sn", "Sn", "Sn", "Sn", "Sn", "O", "O", "O", "O", "O", "O", "O", "O", "Ca", "Ca", "Ca", "Ca", "Ca", "Ca", "Ca", "Ca", "O", "O", "O", "O", "O", "O", "O", "O", "O", "O", "O", "O", "O", "O", "O", "O", "Sn", "Sn", "Sn", "Sn", "Sn", "Sn", "Sn", "Sn", "O", "O", "O", "O", "O", "O", "O", "O", "Ca", "Ca", "Ca", "Ca", "Ca", "Ca", "Ca", "Ca", "O", "O", "O", "O", "O", "O", "O", "O", "O", "O", "O", "O", "O", "O", "O", "O", "Sn", "Sn", "Sn", "Sn", "Sn", "Sn", "Sn", "Sn", "O", "O", "O", "O", "O", "O", "O", "O", "Ca", "Ca", "Ca", "Ca", "Ca", "Ca", "Ca", "Ca", "O", "O", "O", "O", "O", "O", "O", "O", "O", "O", "O", "O", "O", "O", "O", "O", "Sn", "Sn", "Sn", "Sn", "Sn", "Sn", "Sn", "Sn", "O", "O", "O", "O", "O", "O", "O", "O", "Bi", "Bi", "Bi", "Bi", "Bi", "Bi", "Bi", "Bi", "Bi", "Bi", "Bi", "Bi", "Bi", "Bi", "Bi", "Bi", "Bi", "Bi", "Bi", "Bi", "Bi", "Bi", "Bi", "Bi", "Bi", "Bi", "Bi", "Bi", "Bi", "Bi", "Bi", "Bi", "Bi", "Bi", "Bi", "Bi", "Bi", "Bi", "Bi", "Bi", "Bi", "Bi"], "positions_angstrom": [[-2.626, 0.36, 5.681], [-2.626, 6.03, 5.681], [-8.124, 6.03, 5.681], [-8.124, 0.36, 5.681], [-5.625, 3.195, 5.681], [-5.625, -2.476, 5.681], [-0.128, 3.195, 5.681], [-0.128, 8.865, 5.681], [-2.274, 2.606, 5.5], [-2.274, 8.276, 5.5], [-7.772, -3.065, 5.5], [-7.772, 2.606, 5.5], [-0.48, 5.441, 5.5], [-0.48, -0.229, 5.5], [-5.977, -0.229, 5.5], [-5.977, 5.441, 5.5], [-3.784, 4.588, 7.066], [-3.784, -1.082, 7.066], [-9.282, -1.082, 7.066], [-9.282, 4.588, 7.066], [-4.467, 1.754, 7.066], [-4.467, 7.424, 7.066], [-9.965, -3.917, 7.066], [-9.965, 1.754, 7.066], [-2.768, 2.85, 7.451], [-2.768, 8.521, 7.451], [-8.265, -2.82, 7.451], [-8.265, 2.85, 7.451], [-5.483, 0.015, 7.451], [-5.483, 5.686, 7.451], [-10.981, -5.655, 7.451], [-10.981, 0.015, 7.451], [-1.702, 1.109, 7.883], [-1.702, 6.779, 7.883], [-7.2, 6.779, 7.883], [-7.2, 1.109, 7.883], [-1.052, 3.944, 7.883], [-1.052, 9.614, 7.883], [-6.549, -1.726, 7.883], [-6.549, 3.944, 7.883], [-2.675, 5.36, 9.44], [-2.675, -0.31, 9.44], [-8.173, -0.31, 9.44], [-8.173, 5.36, 9.44], [-0.076, 2.525, 9.439], [-0.076, 8.195, 9.439], [-5.574, 8.195, 9.439], [-5.574, 2.525, 9.439], [-3.317, 3.057, 9.436], [-3.317, 8.728, 9.436], [-8.814, -2.613, 9.436], [-8.814, 3.057, 9.436], [-4.932, 0.222, 9.436], [-4.932, 5.892, 9.436], [-10.43, 5.892, 9.436], [-10.43, 0.222, 9.436], [-1.081, 3.97, 10.986], [-1.081, 9.64, 10.986], [-6.579, -1.7, 10.986], [-6.579, 3.97, 10.986], [-1.669, 1.135, 10.986], [-1.669, 6.805, 10.986], [-7.166, 6.805, 10.986], [-7.166, 1.135, 10.986], [-5.497, -0.0, 11.4], [-5.497, 5.67, 11.4], [-10.994, 5.67, 11.4], [-10.994, -0.0, 11.4], [-2.751, 2.834, 11.4], [-2.751, 8.505, 11.4], [-8.248, -2.836, 11.4], [-8.248, 2.834, 11.4], [-4.414, 1.697, 11.836], [-4.414, 7.367, 11.836], [-9.912, -3.973, 11.836], [-9.912, 1.697, 11.836], [-3.832, 4.532, 11.836], [-3.832, -1.138, 11.836], [-9.33, -1.138, 11.836], [-9.33, 4.532, 11.836], [-2.829, 0.299, 13.371], [-2.828, 5.975, 13.376], [-8.329, 5.975, 13.369], [-8.332, 0.308, 13.378], [-5.427, 3.135, 13.366], [-5.413, -2.532, 13.376], [-10.919, -2.526, 13.368], [-10.907, 3.137, 13.379], [-2.174, 2.619, 13.38], [-2.172, 8.296, 13.389], [-7.672, -3.048, 13.385], [-7.687, 2.627, 13.398], [-0.566, 5.471, 13.385], [-0.564, -0.217, 13.389], [-6.077, -0.216, 13.387], [-6.076, 5.456, 13.385], [-3.851, 4.527, 14.917], [-3.837, -1.138, 14.935], [-9.341, -1.137, 14.934], [-9.318, 4.544, 14.949], [-4.402, 1.683, 14.896], [-4.405, 7.37, 14.933], [-9.912, -3.962, 14.927], [-9.911, 1.713, 14.966], [-2.766, 2.838, 15.34], [-2.74, 8.517, 15.36], [-8.247, -2.824, 15.351], [-8.244, 2.848, 15.384], [-5.504, 0.012, 15.354], [-5.494, 5.679, 15.347], [0.012, 0.007, 15.356], [-0.006, 5.683, 15.355], [-1.633, 1.166, 15.825], [-1.654, 6.831, 15.829], [-7.139, 6.844, 15.822], [-7.152, 1.167, 15.835], [-1.12, 4.006, 15.782], [-1.081, 9.672, 15.837], [-6.607, -1.669, 15.83], [-6.593, 4.0, 15.85], [-2.651, 5.38, 17.398], [-2.657, -0.288, 17.359], [-8.15, -0.271, 17.391], [-8.078, 5.378, 17.359], [-0.142, 2.58, 17.28], [-0.09, 8.183, 17.396], [-5.585, 8.215, 17.366], [-5.61, 2.566, 17.445], [-3.319, 3.027, 17.323], [-3.332, 8.724, 17.338], [-8.871, -2.649, 17.341], [-8.82, 3.088, 17.4], [-4.907, 0.221, 17.316], [-4.938, 5.881, 17.336], [-10.328, 5.937, 17.342], [-10.425, 0.175, 17.339], [-1.14, 4.02, 18.886], [-1.167, 9.73, 18.849], [-6.657, -1.624, 18.857], [-6.696, 4.096, 18.973], [-1.516, 1.224, 18.876], [-1.592, 6.879, 18.91], [-7.103, 6.89, 18.963], [-7.072, 1.209, 18.906], [-5.42, -0.034, 19.264], [-5.409, 5.653, 19.302], [-10.939, 5.619, 19.225], [-10.934, -0.039, 19.307], [-2.797, 2.801, 19.283], [-2.818, 8.479, 19.299], [-8.307, -2.847, 19.264], [-8.319, 2.797, 19.375], [-4.477, 1.719, 19.694], [-4.481, 7.414, 19.735], [-9.84, -4.089, 20.023], [-9.984, 1.706, 19.708], [-3.744, 4.558, 19.683], [-3.767, -1.101, 19.765], [-9.26, -1.157, 19.764], [-9.379, 4.538, 19.96], [-9.047, 6.177, 21.974], [-10.749, 10.359, 22.332], [-13.873, 7.176, 22.215], [-16.944, 3.857, 22.172], [-12.344, 14.352, 22.25], [-15.425, 11.178, 22.427], [-7.613, 13.688, 22.442], [-8.543, 8.727, 23.696], [-10.231, 12.87, 23.901], [-13.294, 9.576, 23.948], [-16.427, 6.339, 23.796], [-11.627, 5.605, 23.616], [-14.868, 13.759, 23.901], [-6.911, 16.133, 24.049], [-6.346, 7.502, 26.464], [-7.917, 11.552, 26.464], [-11.058, 8.312, 26.464], [-14.2, 5.072, 26.464], [-9.487, 15.602, 26.464], [-12.629, 12.362, 26.464], [-15.77, 9.122, 26.464], [-8.964, 6.692, 28.077], [-10.534, 10.742, 28.077], [-13.676, 7.502, 28.077], [-16.818, 4.262, 28.077], [-12.105, 14.792, 28.077], [-15.247, 11.552, 28.077], [-7.393, 13.982, 28.077], [-8.44, 9.122, 30.475], [-10.011, 13.172, 30.475], [-13.152, 9.932, 30.475], [-16.294, 6.692, 30.475], [-11.582, 5.882, 30.475], [-14.723, 13.982, 30.475], [-6.87, 16.412, 30.475], [-6.346, 7.502, 32.088], [-7.917, 11.552, 32.088], [-11.058, 8.312, 32.088], [-14.2, 5.072, 32.088], [-9.487, 15.602, 32.088], [-12.629, 12.362, 32.088], [-15.77, 9.122, 32.088]]}, "structure_relaxed_by_DFT": {"cell_angstrom": [[0.0, 11.341, 0.0], [-10.995, -5.67, 0.0], [0.0, 0.0, 37.588]], "elements": ["Ca", "Ca", "Ca", "Ca", "Ca", "Ca", "Ca", "Ca", "O", "O", "O", "O", "O", "O", "O", "O", "O", "O", "O", "O", "O", "O", "O", "O", "Sn", "Sn", "Sn", "Sn", "Sn", "Sn", "Sn", "Sn", "O", "O", "O", "O", "O", "O", "O", "O", "Ca", "Ca", "Ca", "Ca", "Ca", "Ca", "Ca", "Ca", "O", "O", "O", "O", "O", "O", "O", "O", "O", "O", "O", "O", "O", "O", "O", "O", "Sn", "Sn", "Sn", "Sn", "Sn", "Sn", "Sn", "Sn", "O", "O", "O", "O", "O", "O", "O", "O", "Ca", "Ca", "Ca", "Ca", "Ca", "Ca", "Ca", "Ca", "O", "O", "O", "O", "O", "O", "O", "O", "O", "O", "O", "O", "O", "O", "O", "O", "Sn", "Sn", "Sn", "Sn", "Sn", "Sn", "Sn", "Sn", "O", "O", "O", "O", "O", "O", "O", "O", "Ca", "Ca", "Ca", "Ca", "Ca", "Ca", "Ca", "Ca", "O", "O", "O", "O", "O", "O", "O", "O", "O", "O", "O", "O", "O", "O", "O", "O", "Sn", "Sn", "Sn", "Sn", "Sn", "Sn", "Sn", "Sn", "O", "O", "O", "O", "O", "O", "O", "O", "Bi", "Bi", "Bi", "Bi", "Bi", "Bi", "Bi", "Bi", "Bi", "Bi", "Bi", "Bi", "Bi", "Bi", "Bi", "Bi", "Bi", "Bi", "Bi", "Bi", "Bi", "Bi", "Bi", "Bi", "Bi", "Bi", "Bi", "Bi", "Bi", "Bi", "Bi", "Bi", "Bi", "Bi", "Bi", "Bi", "Bi", "Bi", "Bi", "Bi", "Bi", "Bi"], "positions_angstrom": [[-2.626, 0.36, 5.681], [-2.626, 6.03, 5.681], [-8.124, 6.03, 5.681], [-8.124, 0.36, 5.681], [-5.625, 3.195, 5.681], [-5.625, -2.476, 5.681], [-0.128, 3.195, 5.681], [-0.128, 8.865, 5.681], [-2.274, 2.606, 5.5], [-2.274, 8.276, 5.5], [-7.772, -3.065, 5.5], [-7.772, 2.606, 5.5], [-0.48, 5.441, 5.5], [-0.48, -0.229, 5.5], [-5.977, -0.229, 5.5], [-5.977, 5.441, 5.5], [-3.784, 4.588, 7.066], [-3.784, -1.082, 7.066], [-9.282, -1.082, 7.066], [-9.282, 4.588, 7.066], [-4.467, 1.754, 7.066], [-4.467, 7.424, 7.066], [-9.965, -3.917, 7.066], [-9.965, 1.754, 7.066], [-2.768, 2.85, 7.451], [-2.768, 8.521, 7.451], [-8.265, -2.82, 7.451], [-8.265, 2.85, 7.451], [-5.483, 0.015, 7.451], [-5.483, 5.686, 7.451], [-10.981, -5.655, 7.451], [-10.981, 0.015, 7.451], [-1.702, 1.109, 7.883], [-1.702, 6.779, 7.883], [-7.2, 6.779, 7.883], [-7.2, 1.109, 7.883], [-1.052, 3.944, 7.883], [-1.052, 9.614, 7.883], [-6.549, -1.726, 7.883], [-6.549, 3.944, 7.883], [-2.675, 5.36, 9.44], [-2.675, -0.31, 9.44], [-8.173, -0.31, 9.44], [-8.173, 5.36, 9.44], [-0.076, 2.525, 9.439], [-0.076, 8.195, 9.439], [-5.574, 8.195, 9.439], [-5.574, 2.525, 9.439], [-3.317, 3.057, 9.436], [-3.317, 8.728, 9.436], [-8.814, -2.613, 9.436], [-8.814, 3.057, 9.436], [-4.932, 0.222, 9.436], [-4.932, 5.892, 9.436], [-10.43, 5.892, 9.436], [-10.43, 0.222, 9.436], [-1.081, 3.97, 10.986], [-1.081, 9.64, 10.986], [-6.579, -1.7, 10.986], [-6.579, 3.97, 10.986], [-1.669, 1.135, 10.986], [-1.669, 6.805, 10.986], [-7.166, 6.805, 10.986], [-7.166, 1.135, 10.986], [-5.497, -0.0, 11.4], [-5.497, 5.67, 11.4], [-10.994, 5.67, 11.4], [-10.994, -0.0, 11.4], [-2.751, 2.834, 11.4], [-2.751, 8.505, 11.4], [-8.248, -2.836, 11.4], [-8.248, 2.834, 11.4], [-4.414, 1.697, 11.836], [-4.414, 7.367, 11.836], [-9.912, -3.973, 11.836], [-9.912, 1.697, 11.836], [-3.832, 4.532, 11.836], [-3.832, -1.138, 11.836], [-9.33, -1.138, 11.836], [-9.33, 4.532, 11.836], [-2.827, 0.304, 13.369], [-2.83, 5.98, 13.376], [-8.33, 5.976, 13.365], [-8.332, 0.314, 13.377], [-5.426, 3.14, 13.367], [-5.411, -2.526, 13.374], [-10.919, -2.52, 13.366], [-10.908, 3.138, 13.379], [-2.174, 2.614, 13.373], [-2.172, 8.29, 13.38], [-7.665, -3.058, 13.373], [-7.683, 2.622, 13.388], [-0.572, 5.467, 13.376], [-0.571, -0.226, 13.376], [-6.079, -0.219, 13.375], [-6.079, 5.453, 13.377], [-3.855, 4.525, 14.896], [-3.839, -1.144, 14.906], [-9.347, -1.144, 14.903], [-9.329, 4.53, 14.917], [-4.403, 1.682, 14.883], [-4.404, 7.366, 14.915], [-9.904, -3.974, 14.887], [-9.903, 1.7, 14.937], [-2.768, 2.839, 15.333], [-2.742, 8.515, 15.351], [-8.249, -2.829, 15.332], [-8.246, 2.845, 15.371], [-5.503, 0.008, 15.338], [-5.498, 5.678, 15.34], [0.011, 0.006, 15.338], [-0.005, 5.681, 15.346], [-1.64, 1.16, 15.799], [-1.66, 6.825, 15.808], [-7.147, 6.833, 15.816], [-7.154, 1.158, 15.811], [-1.116, 3.997, 15.769], [-1.082, 9.665, 15.815], [-6.602, -1.68, 15.796], [-6.591, 3.995, 15.826], [-2.639, 5.375, 17.387], [-2.65, -0.292, 17.342], [-8.158, -0.273, 17.375], [-8.095, 5.363, 17.372], [-0.147, 2.575, 17.291], [-0.094, 8.181, 17.402], [-5.589, 8.213, 17.349], [-5.615, 2.547, 17.424], [-3.325, 3.037, 17.305], [-3.336, 8.731, 17.32], [-8.872, -2.635, 17.293], [-8.811, 3.067, 17.368], [-4.904, 0.205, 17.292], [-4.925, 5.888, 17.316], [-10.346, 5.936, 17.298], [-10.439, 0.177, 17.322], [-1.152, 4.026, 18.879], [-1.173, 9.746, 18.832], [-6.654, -1.63, 18.835], [-6.685, 4.092, 18.934], [-1.542, 1.223, 18.85], [-1.608, 6.884, 18.9], [-7.113, 6.891, 18.949], [-7.077, 1.197, 18.888], [-5.423, -0.033, 19.239], [-5.419, 5.658, 19.271], [-10.945, 5.641, 19.189], [-10.938, -0.034, 19.3], [-2.81, 2.804, 19.268], [-2.825, 8.488, 19.284], [-8.319, -2.838, 19.214], [-8.316, 2.794, 19.356], [-4.493, 1.73, 19.641], [-4.497, 7.43, 19.71], [-9.891, -4.019, 19.886], [-10.011, 1.738, 19.656], [-3.757, 4.566, 19.679], [-3.773, -1.093, 19.762], [-9.235, -1.119, 19.682], [-9.351, 4.576, 19.832], [-8.993, 6.262, 21.925], [-10.775, 10.42, 22.286], [-13.824, 7.254, 22.183], [-16.913, 3.883, 22.068], [-12.314, 14.443, 22.144], [-15.416, 11.275, 22.322], [-7.605, 13.786, 22.344], [-8.516, 8.804, 23.678], [-10.217, 12.966, 23.816], [-13.314, 9.692, 23.918], [-16.44, 6.414, 23.698], [-11.607, 5.679, 23.608], [-14.834, 13.84, 23.85], [-6.931, 16.254, 23.982], [-6.35, 7.478, 26.283], [-7.92, 11.529, 26.283], [-11.062, 8.288, 26.283], [-14.203, 5.048, 26.283], [-9.491, 15.579, 26.283], [-12.633, 12.339, 26.283], [-15.774, 9.098, 26.283], [-8.968, 6.668, 27.896], [-10.538, 10.719, 27.896], [-13.68, 7.478, 27.896], [-16.821, 4.238, 27.896], [-12.109, 14.769, 27.896], [-15.25, 11.529, 27.896], [-7.397, 13.959, 27.896], [-8.444, 9.098, 30.294], [-10.015, 13.149, 30.294], [-13.156, 9.908, 30.294], [-16.298, 6.668, 30.294], [-11.586, 5.858, 30.294], [-14.727, 13.959, 30.294], [-6.873, 16.389, 30.294], [-6.35, 7.478, 31.907], [-7.92, 11.529, 31.907], [-11.062, 8.288, 31.907], [-14.203, 5.048, 31.907], [-9.491, 15.579, 31.907], [-12.633, 12.339, 31.907], [-15.774, 9.098, 31.907]]}, "notes_on_the_results": {"warnings": ["The ceramic's top, from which the height is taken, is at its highest O, and 0.21 Å above the bare face's. Of the atoms in its outer 1 Å, 2 of 16 O have risen by 0.16 to 0.21 Å and 1 of 8 Sn has risen by 0.11 Å. The rest have kept their heights within 0.1 Å."]}, "run_times": ["search of a film's placings with PET-MAD (202 atoms): 151 s on 16 vCPUs (AMD EPYC).", "r²SCAN+rVV10 relaxation of a slab (202 atoms): 499 s on 60 vCPUs (AMD EPYC).", "r²SCAN+rVV10 relaxation of a slab, 4 runs (42 to 160 atoms): 91 to 712 s each on 16 vCPUs (AMD EPYC, Intel Xeon).", "r²SCAN+rVV10 levels of a slab (202 atoms): 228 s on 60 vCPUs (AMD EPYC)."]}